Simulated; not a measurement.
{"formula": "CuV3O8", "space_group": "P-1", "property": "effective masses", "method": {"name": "r²SCAN without spin–orbit coupling or phonons, as the bare bands' conductivity masses, averaged over each edge's carriers at 300 K", "program": "The DFT code and BoltzTraP2 26.3.1", "known_error": "We have no test on magnets, whose masses depend strongly on the functional."}, "notes": ["A carrier's mass is the harmonic mean over directions.", "The distance to the next band is the least at one k-point, among the states within 0.1 eV of the edge.", "A density-of-states mass is that of one band with both spins which would hold as many carriers.", "The moments are held in their order, which a real crystal may have lost at 300 K. Another order, even of nearly the same energy, can halve or double a heavy mass.", "Coordinates of k are in the reciprocal axes of the conventional cell.", "The remaining notes are on the crystal's structure and ground state.", "r²SCAN binds monovalent Cu in oxides too weakly against divalent Cu and the metal, by about 0.1 eV for each Cu atom in our test against measurement. So it makes Cu₂O unstable against CuO and Cu, though the real one is stable.", "r²SCAN can choose the wrong magnetic order, or give one to a crystal that really has none."], "caution": "Some of these results are doubtful; see the notes after them.", "structure": {"cell": {"a": 4.88, "b": 5.185, "c": 6.545, "alpha": 82.53, "beta": 88.49, "gamma": 66.71}, "sites": [["Cu", "1a", 0, 0, 0], ["V", "1b", 0, 0, 0.5], ["V", "2i", 0.3659, 0.3227, 0.7257], ["O", "2i", 0.2162, 0.2367, 0.939], ["O", "2i", 0.2323, 0.2128, 0.536], ["O", "2i", 0.2357, 0.8512, 0.2595], ["O", "2i", 0.2532, 0.6918, 0.6779]], "relaxed_in": "r²SCAN", "starting_structure": "a calculated one from the Open Quantum Materials Database"}, "values": {"electron_mass_mₑ": 3.0, "electron_masses_by_direction_mₑ": {"at 24° from the normal to the ac plane": 1.9, "at 31° from c": 3.0, "at 38° from a": 7.7}, "electron_density_of_states_mass_mₑ": 3.0, "effective_density_of_conduction_states_at_300_K_per_cm3": 1.3e+20, "conduction_bottom_at": "near k = (0.13, 0.14, −0.12)", "distance_to_the_next_conduction_band_of_its_spin_eV": 0.08, "distance_to_the_conduction_bottom_of_the_other_spin_eV": 0.44, "hole_mass_mₑ": 2.9, "hole_masses_by_direction_mₑ": {"at 13° from the normal to the ab plane": 1.4, "at 13° from a": 5.0, "at 7° from the normal to the ac plane": 12}, "hole_density_of_states_mass_mₑ": 2.9, "effective_density_of_valence_states_at_300_K_per_cm3": 1.3e+20, "valence_top_at": "zone-boundary point k = (0.5, 0.5, 0.5)", "distance_to_the_next_valence_band_of_its_spin_eV": 1.07, "distance_to_the_valence_top_of_the_other_spin_eV": 0.88}, "ground_state": {"method": "r²SCAN", "program": "dft", "energy_above_hull_meV_per_atom": 27, "magnetic_order": "ferrimagnetic"}, "notes_on_the_results": {"notes": ["HSE06 puts the conduction bottom at Γ, so the electrons' masses may differ from these.", "The gap of these bands, 0.42 eV, is well under HSE06's, 2.40, but HSE06 can overstate the gaps of such compounds, so either may be the nearer.", "The real crystal may be a metal, without these band edges.", "The remaining notes are on the crystal's structure and ground state.", "The crystal's relaxation began in space group C2/m with 12 atoms in the primitive cell, and didn't keep that symmetry.", "Without a U, the gap in r²SCAN of a compound with moments on an open d shell can be several times too narrow."]}, "run_times": {"this_property": ["r²SCAN single point with band energies, 3 runs (12 atoms, 252 k-points, spin-polarised): from 37 s (bands at 320 k-points) to 51 s (bands at 194 k-points) on 16 vCPUs (Intel Xeon), summing to 2.1 min.", "r²SCAN single point with band energies, 3 runs (12 atoms, 252 k-points, spin-polarised): from 7 s (bands at 2 k-points) to 9 s (bands at 257 k-points) on one H100 GPU, summing to 24 s.", "BoltzTraP2, band interpolation and Boltzmann transport (12 atoms, 5 bands, 703 irreducible k-points): 19 s on 4 vCPUs (AMD EPYC).", "Together these used 35 vCPU-minutes and 24 s of an H100."]}}